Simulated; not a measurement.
{"formula": "Ba3Cu3Sc4O12", "space_group": "I4/mcm", "property": "electronic permittivity and Born charges", "method": {"name": "HSE06 perturbation theory, with the ions held, on the structure from r²SCAN, in its magnetic order", "program": "dft", "known_error": "In our tests of HSE06 on 15 magnetic insulators, beside four in which it gave no value or didn't finish, the electronic permittivity was typically 6% from the measured one, and no crystal's mean error was much over 10%, except in two compounds of Eu, whose values were 20 and 51% too high."}, "notes": ["The indices and the reflectance, at normal incidence, hold well below the gap and above the vibrations, and the polarisability is by Clausius and Mossotti's relation. A single permittivity is a mean over directions, and the single index and the reflectance follow from the mean electronic permittivity. The principal indices are listed lowest first, and the birefringence is their spread.", "Tensors have x along a and y in the plane of a and b, and a Born tensor is that of the atom at its site's listed position, with a row for each direction of the field. An element's sites are numbered in the structure's order.", "The structure's stability wasn't tested in HSE06.", "The remaining notes are on the crystal's structure and ground state.", "r²SCAN can choose the wrong magnetic order, or give one to a crystal that really has none."], "caution": "Some of these results are doubtful; see the notes after them.", "structure": {"cell": {"a": 11.912, "c": 8.38}, "sites": [["Ba", "4c", 0, 0, 0], ["Ba", "8h", 0.223, 0.723, 0], ["Cu", "4b", 0, 0.5, 0.25], ["Cu", "8h", 0.3957, 0.8957, 0], ["Sc", "16j", 0.2416, 0, 0.25], ["O", "16i", 0.1277, 0.1277, 0.25], ["O", "16k", 0.0018, 0.264, 0], ["O", "16l", 0.1155, 0.6155, 0.2695]], "relaxed_in": "r²SCAN", "starting_structure": "a calculated one from the Materials Project"}, "values": {"electronic_permittivity": 4.22, "refractive_index": 2.06, "principal_refractive_indices": [2.042, 2.062, 2.062], "birefringence": 0.02, "reflectance_below_the_gap": 0.119, "electronic_polarisability_Å3_per_formula_unit": 36.8, "electronic_permittivity_tensor": [[4.25, 0, 0], [0, 4.25, 0], [0, 0, 4.17]], "born_charges_e": [{"site": "Ba1", "mean": 2.78, "tensor": [[2.76, 0.09, 0], [-0.09, 2.76, 0], [0, 0, 2.84]]}, {"site": "Ba2", "mean": 2.81, "tensor": [[2.87, 0.08, 0], [0.08, 2.87, 0], [0, 0, 2.69]]}, {"site": "Cu1", "mean": 1.52, "tensor": [[2.03, 0, 0], [0, 2.03, 0], [0, 0, 0.51]]}, {"site": "Cu2", "mean": 1.57, "tensor": [[1.32, -0.78, 0], [-0.78, 1.32, 0], [0, 0, 2.08]]}, {"site": "Sc", "mean": 3.88, "tensor": [[4.21, 0, 0], [0, 3.6, 0.34], [0, 0.32, 3.81]]}, {"site": "O1", "mean": -2.64, "tensor": [[-2.98, 1.04, 0.11], [1.04, -2.98, -0.11], [0.06, -0.06, -1.94]]}, {"site": "O2", "mean": -2.4, "tensor": [[-2.09, -0.39, 0], [-0.46, -2.06, 0], [0, 0, -3.04]]}, {"site": "O3", "mean": -2.11, "tensor": [[-2.14, 0.13, 0.04], [0.13, -2.14, 0.04], [-0.01, -0.01, -2.05]]}]}, "ground_state": {"method": "r²SCAN", "program": "dft", "energy_above_hull_meV_per_atom": 0, "magnetic_order": "ferromagnetic", "kind_of_order_is_decided_in_this_method": false}, "notes_on_the_results": {"notes": ["Where the gap without exact exchange is narrow or closed, as it is here, HSE06's electronic permittivity can be far off.", "The remaining notes are on the crystal's structure and ground state.", "The magnetic order is undecided, since the lowest states are too close to rank with confidence.", "The gap depends on the order: in r²SCAN and on the same k-points, another state, with opposed spins and no net moment, has a gap that is 0.18 eV wider.", "Without a U, the gap in r²SCAN of a compound with moments on an open d shell can be several times too narrow."]}, "run_times": {"this_property": ["HSE06 single point (44 atoms, 3×3×3 k-mesh, spin-polarised): 2.6 min on 16 vCPUs (AMD EPYC).", "HSE06 DFPT permittivity and Born charges with their ground state (44 atoms, 3×3×3 k-mesh, further k-points of its own for the field's response, spin-polarised): 22 min on 32 vCPUs (AMD EPYC).", "Together these used 12 vCPU-hours."]}}